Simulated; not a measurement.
{"formula": "SrInSn2", "space_group": "P4/mmm", "property": "plasma frequency and Fermi velocity", "method": {"name": "r²SCAN", "program": "The DFT code and BoltzTraP2 26.3.1", "known_error": "In our tests on 28 metals, its plasma frequencies missed the measured ones by 13% in the median and were mostly too high, most of all in the magnets Fe and FeSn, at 1.7 and 2.6 times the measured."}, "notes": ["BoltzTraP2 interpolated the bands from 405 irreducible k-points. The sums over the Fermi surface are at 300 K, without spin–orbit coupling. The plasma frequency is Drude's, unscreened. All electrons are taken to have one mean free path λ, which isn't calculated. Correlations that make electrons heavier are left out.", "The remaining notes are on the crystal's structure and ground state.", "r²SCAN puts grey tin, the reference for Sn, about 0.1 eV per atom too far below white tin, the metal (against the real difference in Mehl et al., arXiv:2010.07168). So a metal's formation energy can be about 0.1 eV too high for each Sn atom, as our fit to measured intermetallics also finds, with a wide scatter. That changes its energy above the hull only where elemental Sn is a competing phase."], "caution": "The crystal's structure or ground state is in some doubt; see the notes after the results.", "structure": {"cell": {"a": 4.082, "c": 7.095}, "sites": [["Sr", "1a", 0, 0, 0], ["In", "1b", 0, 0, 0.5], ["Sn", "2h", 0.5, 0.5, 0.2952]], "relaxed_in": "r²SCAN", "starting_structure": "a calculated one from the Alexandria database"}, "values": {"plasma_frequency_eV": 6.29, "rms_fermi_velocity_1e5_m_per_s": 9.92, "resistivity_times_mean_free_path_1e-16_ohm_m2": 13.0, "lowest_plasma_frequency_eV": 3.4, "highest_plasma_frequency_eV": 7.32, "resistivity_times_mean_free_path_along_best_axis_1e-16_ohm_m2": 9.92, "resistivity_times_mean_free_path_along_worst_axis_1e-16_ohm_m2": 33.6}, "ground_state": {"method": "r²SCAN", "program": "dft", "energy_above_hull_meV_per_atom": 135, "magnetic_order": "none"}, "notes_on_the_results": {"notes": ["The plasma frequency is 7.32 eV in the ab plane and 3.40 along c, with a root mean square of 6.29. On their own k-mesh, these sums have 0.46 states per eV and atom at the Fermi level.", "The resistivity times λ is 9.92 × 10⁻¹⁶ Ω m² in the ab plane and 33.6 along c, with a harmonic mean of 13.0.", "The remaining notes are on the crystal's structure and ground state.", "Another structure of this formula, one from Alexandria in space group P4/mmm too but with its atoms arranged differently, lies 43 meV per atom below the crystal."]}, "run_times": {"this_property": ["r²SCAN single point with band energies, 5 runs (4 atoms, 384 k-points): from 12 s (bands at 75 k-points) to 25 s (bands at 405 k-points) on 4 vCPUs (Intel Xeon), summing to 97 s.", "BoltzTraP2, band interpolation and Boltzmann transport, 3 runs (4 atoms, 5 bands): from 11 s (175 irreducible k-points) to 15 s (405 irreducible k-points) on 4 vCPUs (AMD EPYC), summing to 38 s.", "Together these used 9.0 vCPU-minutes."]}}